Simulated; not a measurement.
{"formula": "CuTaS3", "space_group": "Pnma", "property": "surface energy and band edges", "of": {"face": "(1 0 2)", "termination": "S, with S at 0.91 Å beneath it as cut"}, "method": {"name": "r²SCAN on a slab, with HSE06 for the band edges that are marked so", "program": "dft", "known_error": "In our tests on ten faces, ionisation energies were on average 0.4 eV off in HSE06 and 0.8 in r²SCAN, and up to 1.1 and 1.7 too low (MgO), and seven faces' affinities 0.3 and 0.4 eV off on average, and up to 0.9 and 1.2; the surface energy is untested."}, "notes": ["The band edges are the crystal's own, and leave out the face's states in the gap.", "The cut isn't flat, but goes round some atoms.", "The cut breaks 2.5 Cu–S (2.28 Å) and 2.5 Ta–S (2.75 Å) bonds per nm², for the two new faces together.", "The slab is bare and stoichiometric. A learned potential (PET-OMat) chose its cut and starting positions, from which r²SCAN relaxed it, with its middle held. A reconstruction may have been missed.", "The values leave out spin–orbit coupling.", "The remaining notes are on the crystal's structure and ground state.", "r²SCAN puts Cu's and Ag's filled d levels too high, so such a compound's gap is typically 0.6 to 1.1 eV too narrow, and can close."], "structure": {"cell": {"a": 9.555, "b": 3.509, "c": 11.871}, "sites": [["Cu", "4c", 0.2289, 0.25, 0.2138], ["Ta", "4c", 0.3937, 0.25, 0.8679], ["S", "4c", 0.2765, 0.25, 0.4011], ["S", "4c", 0.4196, 0.25, 0.0985], ["S", "4c", 0.4164, 0.25, 0.6765]], "relaxed_in": "r²SCAN", "starting_structure": "a measured one from the Crystallography Open Database", "slab": {"atoms": 80, "thickness_A": 20.2, "surface_cell": {"a": 3.51, "b": 22.5, "gamma": 90.0}}}, "values": {"surface_energy_J_per_m2": 0.29, "ionisation_energy_eV": 5.84, "electron_affinity_eV": 5.22, "ionisation_energy_hse06_eV": 6.34, "electron_affinity_hse06_eV": 5.19, "gap_at_face_eV": 0.11, "filled_surface_states_above_valence_top_eV": 0.27, "empty_surface_states_below_conduction_bottom_eV": 0.24, "tensile_surface_stress_averaged_over_directions_N_per_m": 0.2, "outer_atoms_move_out_from_slab_middle_A": {"S": 0.04}}, "ground_state": {"method": "r²SCAN", "program": "dft", "energy_above_hull_meV_per_atom": 0, "magnetic_order": "none"}, "notes_on_the_results": {"notes": ["Another cut of this face gives 0.29 J/m²."]}, "run_times": {"this_property": ["The learned potential PET-OMat, first guess at the structure, which DFT may not use (20 atoms): 9 s on 4 vCPUs (AMD EPYC).", "The learned potential PET-OMat, screening and relaxations of candidate slabs, 3 runs (at most 128 atoms): from 88 s (1 face) to 7.4 min (15 faces) on 16 vCPUs (AMD EPYC), summing to 12 min.", "r²SCAN relaxation in a fixed cell, 10 runs (cell with vacuum): from 13 s (20 atoms, 21 k-points, 6 steps) to 2.3 min (80 atoms, 22 k-points, 6 steps) on 16 vCPUs (AMD EPYC), summing to 11 min.", "r²SCAN single point, 4 runs (20 atoms): from 15 s (10 k-points, cell with vacuum) to 25 s (80 k-points) on 4 vCPUs (AMD EPYC), summing to 81 s.", "r²SCAN single point, 11 runs: from 13 s (40 atoms, 16 k-points, cell with vacuum) to 2.4 min (80 atoms, 48 k-points, cell with vacuum) on 16 vCPUs (AMD EPYC), summing to 10 min.", "r²SCAN single point with band energies, 4 runs (cell with vacuum): from 29 s (40 atoms, 24 k-points, bands at 23 k-points) to 4.5 min (80 atoms, 48 k-points, bands at 16 k-points) on 16 vCPUs (AMD EPYC), summing to 9.2 min.", "r²SCAN single point with band energies, 2 runs (20 atoms, 48 k-points, bands at 1 k-point): 17 to 19 s each on 4 vCPUs (AMD EPYC).", "HSE06 single point with band energies (20 atoms, 48 k-points, bands at 3 k-points): 35 s on 32 vCPUs (AMD EPYC).", "HSE06 single point, 4 runs (cell with vacuum): from 30 s (20 atoms, 10 k-points) to 4.7 min (60 atoms, 6 k-points) on 16 vCPUs (AMD EPYC), summing to 11 min.", "Together these used 15 vCPU-hours.", "These runs were for 4 cuts of its faces together."]}}